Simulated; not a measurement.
{"formula": "Ba4YSn3O12", "space_group": "Im-3m", "property": "plasma frequency and Fermi velocity", "method": {"name": "r²SCAN", "program": "The DFT code and BoltzTraP2 26.3.1", "known_error": "In our tests on 28 metals, its plasma frequencies missed the measured ones by 13% in the median and were mostly too high, most of all in the magnets Fe and FeSn, at 1.7 and 2.6 times the measured."}, "notes": ["BoltzTraP2 interpolated the bands from 35 irreducible k-points. The sums over the Fermi surface are at 300 K, without spin–orbit coupling. The plasma frequency is Drude's, unscreened. All electrons are taken to have one mean free path λ, which isn't calculated. Correlations that make electrons heavier are left out.", "These are the figures of the magnetic order that is given, and can change much with that order.", "The remaining notes are on the crystal's structure and ground state.", "Without a U, r²SCAN can turn an insulating oxide or halide with moments into a metal.", "r²SCAN can give a metal moments that are too large, or that the real one lacks, and can choose the wrong order."], "caution": "The crystal's structure or ground state is in some doubt; see the notes after the results.", "values": {"plasma_frequency_eV": 1.3, "rms_fermi_velocity_1e5_m_per_s": 1.66, "resistivity_times_mean_free_path_1e-16_ohm_m2": 49.7, "spin_polarisation_of_current_percent": -97}, "structure": {"cell": {"a": 8.41}, "sites": [["Ba", "8c", 0.25, 0.25, 0.25], ["Y", "2a", 0, 0, 0], ["Sn", "6b", 0, 0.5, 0.5], ["O", "12d", 0.25, 0, 0.5], ["O", "12e", 0.262, 0, 0]], "relaxed_in": "r²SCAN", "starting_structure": "a calculated one from the Alexandria database"}, "ground_state": {"method": "r²SCAN", "program": "dft", "energy_above_hull_meV_per_atom": 22, "magnetic_order": "ferromagnetic", "kind_of_order_is_decided_in_this_method": false}, "notes_on_the_results": {"notes": ["The mean plasma frequency is 0.15 eV for the majority spin and 1.29 eV for the minority spin, which add in squares. In these sums the two spins have 0.02 and 0.33 states per eV and atom, with root-mean-square velocities of 0.80 and 1.70 × 10⁵ m/s. With one relaxation time, the current's spin polarisation is 97%, in favour of the minority spin.", "The remaining notes are on the crystal's structure and ground state.", "The magnetic order is undecided, since the lowest states are too close to rank with confidence.", "The ground state's Fermi level lies about 0.2 eV below a gap of about 3.5 eV, with 1 hole between them for every 20 atoms. A functional without exact exchange, or a high symmetry, can spread out a carrier that the real crystal traps."]}, "run_times": {"this_property": ["r²SCAN single point with band energies, 3 runs (20 atoms, 7×7×7 k-mesh, spin-polarised): from 14 s (bands at 20 k-points) to 63 s (bands at 320 k-points) on 16 vCPUs (AMD EPYC), summing to 93 s.", "BoltzTraP2, band interpolation and Boltzmann transport, 2 runs (20 atoms, 18 bands): 4 s (20 irreducible k-points) and 4 s (35 irreducible k-points) on 4 vCPUs (AMD EPYC).", "Together these used 25 vCPU-minutes."]}}